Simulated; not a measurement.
{"formula": "CsRb2Au3P2", "space_group": "R-3m", "property": "Mössbauer parameters", "of": {"nucleus": "197Au"}, "method": {"name": "r²SCAN+rVV10", "program": "dft", "known_error": "Those of linear gold(I) were 11 to 38% too small, and those of square-planar gold(III) up to 1.9 mm/s off, most of all where the measured one is near zero."}, "notes": ["Spin–orbit coupling is left out, which can move the gradients at and beside Au. In our tests it moved some heavy elements' by next to nothing, and Bi's in Bi₂Se₃ by over half.", "The line was fitted to shifts from −1.47 to +2.45 mm/s, so one outside that range may be further off.", "The remaining notes are on the crystal's structure and ground state.", "The gap in r²SCAN+rVV10 is typically 20 to 30% too narrow, by our tests.", "With spin–orbit coupling a gap in r²SCAN+rVV10 is usually too narrow, so it needn't be nearer the real one than the gap without."], "structure": {"cell": {"a": 6.293, "c": 20.195}, "sites": [["Cs", "3a", 0, 0, 0], ["Rb", "6c", 0, 0, 0.4122], ["Au", "9d", 0.5, 0, 0.5], ["P", "6c", 0, 0, 0.2442]], "relaxed_in": "r²SCAN+rVV10", "starting_structure": "a calculated one from the Open Quantum Materials Database"}, "values": {"sites": {"Au": {"isomer_shift_mm_per_s": null, "quadrupole_splitting_mm_per_s": -6.03, "Vzz_1e21_V_per_m2": -56.8, "asymmetry": 0.06, "Vzz_axis": "towards a neighbouring P"}}}, "ground_state": {"method": "r²SCAN+rVV10", "program": "dft", "energy_above_hull_meV_per_atom": 0, "magnetic_order": "none"}, "notes_on_the_results": {"notes": ["The parameters are for atoms at rest. Velocities are for the γ ray of 77.3 keV. The splitting has the sign of eQVzz, for the ground level's tabulated quadrupole moment Q of +547 mb (Stone, IAEA, INDC(NDS)-0833, 2021).", "At Au the isomer shift comes out as +3.69 mm/s.", "By Löwdin's projections in the DFT code, Au's d orbitals hold 9.70 electrons, and dxy + dx²−y² − (dxz + dyz)/2 − dz² is +0.19, with z along the axis of Vzz. These counts move charge from anions to cations, so they compare only between sites with like neighbours, and to about 0.03 electron. A positive imbalance makes Vzz more positive, but uneven p orbitals, which aren't counted, often outweigh it.", "The isomer shift is against a source in Pt, from the density at the nucleus by a straight line that is fitted to the measured shifts of 12 sites. It misses those by nearly a fifth of their range, so the shift isn't given as a value."]}, "run_times": {"this_property": ["r²SCAN+rVV10 single point with electric field gradients (8 atoms, 196 k-points): 24 s on 4 vCPUs (Intel Xeon).", "r²SCAN+rVV10 single point (8 atoms, 196 k-points): 32 s on 4 vCPUs (Intel Xeon).", "Together these used 3.7 vCPU-minutes."]}}